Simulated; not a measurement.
{"material": "Pnma Ni₂Si(101) on P6/mmm LaGa₂(0001)", "family": "joints between two conductors", "design": {"substrate": "LaGa2", "film": "Ni2Si", "fit": 1}, "method": "One abrupt interface between two stoichiometric slabs in vacuum, at 0 K, with the film strained to the substrate. Indices are on the axes of each space group's standard setting. Each crystal was relaxed beforehand in r²SCAN+rVV10 in VASP. The learned potential PET-MAD ranked its faces and endings, and with D3 chose the arrangement, and but for magnetic metals and some other magnets set the film's thinning and inner displacements and each slab's far face, which DFT holds as they are. r²SCAN+rVV10 in our DFT code (PAW, 480 eV, dipole correction) relaxed up to 6 Å on each side of the interface, and the same atoms of each slab alone, for up to three pairs of endings. The values are those of the pair with the highest work of separation less the cost of its two cuts, which is the potential's less what the bare slabs gain in DFT.", "check_against_measurements": {"summary": "The works were compared with published values for 30 pairs. The 6 pairs of solid elements, whose values rest on estimated surface energies, were 0.27 J/m² off (root mean square), but the 24 of a metal on a carbide, nitride or boride, mostly measured as liquid drops and then raised by 28% (the median by which the solid metals' calculated surface energies exceed their liquids' measured surface tensions), were 1.3 J/m² too high on average, and their differences hardly beat predicting none (1.15 against 1.26 J/m²). The work functions of 41 faces, nearly all of elements, were 0.31 eV off, and 0.11 eV too low on average. Works between other compounds, and the distance, are unchecked. About a fifth of the library was added after this comparison: most of its magnets, ordered alloys and semimetals, every crystal of over 24 atoms, and those with Pr, Nd or a noble gas.", "properties": {"work of separation": {"bar": "missed, with an error in a change of 1.18 J/m², against a bar of 0.45 and 1.44 for predicting no change", "least_change_taken_as_resolved": "1.45 J/m²"}, "contact potential": {"bar": "missed, with an error in a change of 0.41 eV, against a bar of 0.30 and 0.82 for predicting no change", "least_change_taken_as_resolved": "0.45 eV"}}}, "warnings": ["Nothing tests how far the two crystals would react in time, or whether this interface could be grown. Other faces, endings or oxygen contents can give very different values."], "substrate": {"formula": "LaGa2", "space_group": "P6/mmm", "lattice_lengths_A": [4.283, 4.283, 4.457], "face": "(0001)", "cells_in_the_ending": 1, "outer_planes_before_relaxing": "La, Ga₂ at 2.2 Å", "on_the_relaxed_bare_face": "each element's outermost atom lies at a depth of 0.0 Å for La and 2.0 Å for Ga", "bare_work_function_eV": 3.45}, "film": {"formula": "Ni2Si", "space_group": "Pnma", "lattice_lengths_A": [4.913, 3.698, 6.996], "face": "(101)", "cells_in_the_ending": 1, "outer_planes_before_relaxing": "NiSi, Ni₂Si at 0.7 Å, Ni at 1.2 Å, NiSi at 2.2 Å", "on_the_relaxed_bare_face": "each element's outermost atom lies at a depth of 0.0 Å for Si and 0.2 Å for Ni", "note": "The lattice lengths are the unstrained crystal's, and the bare levels the strained film's.", "bare_work_function_eV": 5.01}, "fit": "2 cells of Ni₂Si(101) on 4 of LaGa₂(0001), with [010] along [1-100], in 63.5 Å² and 108 atoms; the film is strained by +0.3% and +0.2% in the plane and −0.3% along its normal", "values": {"work_of_separation_J_per_m2": 3.0, "shortest_distance_across_A": 2.58, "contact_potential_eV": 1.56}, "standard_errors": {}, "definitions": {"work_of_separation_J_per_m2": "The energy to part the interface into two relaxed slabs, with the film still strained.", "shortest_distance_across_A": "The shortest distance between an atom of the substrate and one of the film.", "contact_potential_eV": "The film's work function less the substrate's, on the bare faces that join."}, "search": ["the learned potential PET-MAD, with D3's dispersion, relaxed 48 placings of 6 pairs of endings, and has a work of separation of 3.07 J/m² for this one", "LaGa₂ ends, before relaxing and in one cell of its face, in La, Ga₂ at 2.2 Å", "Ni₂Si ends, before relaxing and in one cell of its face, in NiSi, Ni₂Si at 0.7 Å, Ni at 1.2 Å, NiSi at 2.2 Å"], "other_endings": ["in the same DFT with Ni₂Si ending in NiSi, Ni₂ at 0.5 Å, NiSi at 1.0 Å, NiSi at 2.1 Å, which ranks 0.10 J/m² behind: contact potential +1.52 eV and work of separation 2.90 J/m², with a bare work function of 4.97 eV for Ni₂Si and Ni–La nearest across (its joined cell's furthest atom, of Si, moved 0.44 Å)", "in the same DFT with LaGa₂ ending in Ga₂, La at 2.2 Å and Ni₂Si ending in NiSi, Ni₂ at 0.5 Å, NiSi at 1.0 Å, NiSi at 2.1 Å, which ranks 0.28 J/m² behind: contact potential +0.64 eV and work of separation 2.76 J/m², with a bare work function of 4.32 eV for LaGa₂, a bare work function of 4.97 eV for Ni₂Si and Ni–Ga nearest across (its joined cell's furthest atom, of Ga, moved 0.50 Å)"], "bonding": "shortest distance across 2.58 Å (Ni–La, the film's atom first); contacts within 1.17 times their covalent radii and 0.7 Å of both atoms' shortest: Ni–La 14.2 per nm² at 2.58–3.38 Å, Si–La 6.3 per nm² at 2.93–3.33 Å", "structure": {"cell_A": [[0.0, 7.419, 0.0], [-8.566, 0.0, 0.0], [0.0, 0.0, 38.4]], "symbols": "Ga Ga La Ga Ga La Ga Ga La Ga Ga La Ga Ga La Ga Ga La Ga Ga La Ga Ga La Ga Ga La Ga Ga La Ga Ga La Ga Ga La Si Ni Ni Ni Si Ni Ni Si Ni Ni Ni Si Si Ni Ni Ni Si Ni Ni Si Ni Ni Ni Si Si Ni Ni Ni Si Ni Ni Si Ni Ni Ni Si Si Ni Ni Ni Si Ni Ni Si Ni Ni Ni Si Si Ni Ni Ni Si Ni Ni Si Ni Ni Ni Si Si Ni Ni Ni Si Ni Ni Si Ni Ni Ni Si", "substrate_atoms": 36, "positions_from_the_learned_potential_A": [[-4.28, 2.46, 7.36], [-2.14, 1.23, 7.36], [-4.28, 7.42, 9.26], [-4.28, 2.47, 11.42], [-2.14, 1.24, 11.42], [-4.26, 0.0, 13.61], [-4.27, 2.49, 15.92], [-2.14, 1.23, 15.68], [-4.26, 0.01, 17.9], [-6.42, 6.17, 7.36], [-4.28, 4.94, 7.36], [-6.42, 3.71, 9.26], [-6.42, 6.18, 11.42], [-4.28, 4.95, 11.42], [-6.41, 3.71, 13.6], [-6.44, 6.2, 15.89], [-4.26, 4.96, 15.64], [-6.51, 3.72, 17.81], [-8.56, 2.46, 7.36], [-6.42, 1.23, 7.36], [-8.56, 7.42, 9.26], [-0.0, 2.47, 11.42], [-6.42, 1.24, 11.42], [-0.01, 0.01, 13.63], [-0.03, 2.45, 15.92], [-6.43, 1.24, 15.63], [-8.48, 0.02, 18.33], [-2.14, 6.17, 7.36], [-8.56, 4.94, 7.36], [-2.14, 3.71, 9.26], [-2.14, 6.18, 11.42], [-0.0, 4.95, 11.42], [-2.14, 3.71, 13.62], [-2.11, 6.18, 16.01], [-0.01, 4.95, 15.62], [-2.12, 3.71, 18.06], [-0.22, 3.74, 31.04], [-1.85, 5.6, 30.76], [-6.5, 3.74, 30.45], [-4.48, 5.6, 30.47], [-3.21, 3.74, 30.42], [-8.17, 5.6, 29.92], [-1.32, 3.74, 29.02], [-6.13, 5.6, 28.96], [-4.8, 3.74, 28.65], [-2.95, 5.59, 28.54], [-7.46, 3.74, 28.18], [-0.64, 5.6, 27.86], [-3.04, 3.74, 27.18], [-4.8, 5.6, 26.9], [-0.74, 3.74, 26.5], [-7.38, 5.59, 26.47], [-6.03, 3.74, 26.31], [-2.4, 5.59, 26.0], [-4.05, 3.74, 25.13], [-0.42, 5.6, 24.79], [-7.64, 3.74, 24.62], [-5.72, 5.58, 24.6], [-1.68, 3.74, 24.2], [-3.41, 5.59, 23.92], [-5.85, 3.74, 23.22], [-7.59, 5.61, 22.9], [-3.54, 3.74, 22.58], [-1.64, 5.6, 22.44], [-0.26, 3.74, 22.24], [-5.17, 5.58, 22.08], [-6.85, 3.73, 21.15], [-3.24, 5.58, 20.72], [-1.92, 3.74, 20.71], [-0.0, 5.53, 20.55], [-4.55, 3.75, 20.26], [-6.25, 5.66, 20.03], [-0.22, 0.03, 31.04], [-1.85, 1.89, 30.76], [-6.5, 0.03, 30.45], [-4.48, 1.89, 30.47], [-3.21, 0.03, 30.42], [-8.17, 1.89, 29.92], [-1.32, 0.03, 29.02], [-6.13, 1.89, 28.96], [-4.8, 0.03, 28.65], [-2.95, 1.88, 28.54], [-7.46, 0.03, 28.18], [-0.64, 1.89, 27.86], [-3.04, 0.03, 27.18], [-4.8, 1.89, 26.9], [-0.74, 0.03, 26.5], [-7.38, 1.89, 26.47], [-6.03, 0.03, 26.31], [-2.4, 1.88, 26.0], [-4.05, 0.03, 25.12], [-0.43, 1.88, 24.79], [-7.61, 0.03, 24.64], [-5.72, 1.89, 24.6], [-1.64, 0.03, 24.19], [-3.41, 1.89, 23.93], [-5.77, 0.03, 23.25], [-7.59, 1.86, 22.9], [-3.48, 0.03, 22.58], [-1.65, 1.89, 22.45], [-0.39, 0.03, 22.06], [-5.17, 1.9, 22.07], [-6.9, 0.03, 21.26], [-3.25, 1.9, 20.72], [-2.01, 0.04, 20.48], [-0.0, 1.94, 20.56], [-4.63, 0.03, 20.48], [-6.25, 1.81, 20.01]], "relaxed_positions_A": [[-4.28, 2.46, 7.36], [-2.14, 1.23, 7.36], [-4.28, 7.42, 9.26], [-4.28, 2.47, 11.42], [-2.14, 1.24, 11.42], [-4.28, 0.0, 13.63], [-4.26, 2.48, 15.92], [-2.14, 1.23, 15.76], [-4.31, -0.0, 18.02], [-6.42, 6.17, 7.36], [-4.28, 4.94, 7.36], [-6.42, 3.71, 9.26], [-6.42, 6.18, 11.42], [-4.28, 4.95, 11.42], [-6.42, 3.71, 13.62], [-6.43, 6.19, 15.92], [-4.26, 4.95, 15.72], [-6.48, 3.71, 17.89], [-8.56, 2.46, 7.36], [-6.42, 1.23, 7.36], [-8.56, 7.42, 9.26], [0.0, 2.47, 11.42], [-6.42, 1.24, 11.42], [-0.0, 0.01, 13.65], [-0.03, 2.45, 15.93], [-6.43, 1.24, 15.76], [-8.45, 0.01, 18.37], [-2.14, 6.17, 7.36], [-8.56, 4.94, 7.36], [-2.14, 3.71, 9.26], [-2.14, 6.18, 11.42], [0.0, 4.95, 11.42], [-2.14, 3.71, 13.63], [-2.12, 6.18, 16.0], [-0.02, 4.95, 15.72], [-2.11, 3.71, 18.13], [-0.19, 3.74, 31.17], [-1.82, 5.6, 30.88], [-6.46, 3.74, 30.58], [-4.44, 5.6, 30.6], [-3.18, 3.74, 30.55], [-8.13, 5.6, 30.04], [-1.28, 3.74, 29.14], [-6.1, 5.6, 29.09], [-4.76, 3.74, 28.77], [-2.91, 5.59, 28.67], [-7.42, 3.74, 28.3], [-0.6, 5.59, 27.99], [-3.01, 3.74, 27.31], [-4.76, 5.6, 27.02], [-0.7, 3.74, 26.63], [-7.34, 5.59, 26.59], [-5.99, 3.74, 26.43], [-2.36, 5.59, 26.12], [-4.01, 3.74, 25.26], [-0.38, 5.6, 24.94], [-7.59, 3.74, 24.75], [-5.67, 5.59, 24.69], [-1.59, 3.74, 24.25], [-3.36, 5.59, 24.05], [-5.88, 3.74, 23.28], [-7.63, 5.62, 23.01], [-3.57, 3.74, 22.7], [-1.7, 5.6, 22.49], [-0.31, 3.74, 22.25], [-5.18, 5.58, 22.16], [-6.86, 3.73, 21.25], [-3.28, 5.58, 20.77], [-1.98, 3.74, 20.76], [-0.01, 5.53, 20.65], [-4.56, 3.74, 20.32], [-6.27, 5.64, 20.11], [-0.19, 0.03, 31.17], [-1.82, 1.89, 30.88], [-6.46, 0.03, 30.58], [-4.44, 1.89, 30.6], [-3.18, 0.03, 30.55], [-8.13, 1.89, 30.04], [-1.28, 0.03, 29.14], [-6.1, 1.89, 29.09], [-4.76, 0.03, 28.77], [-2.91, 1.88, 28.67], [-7.42, 0.03, 28.3], [-0.6, 1.89, 27.99], [-3.01, 0.03, 27.31], [-4.76, 1.89, 27.02], [-0.7, 0.03, 26.63], [-7.34, 1.88, 26.59], [-5.99, 0.03, 26.43], [-2.36, 1.88, 26.12], [-4.0, 0.03, 25.25], [-0.38, 1.88, 24.94], [-7.56, 0.03, 24.77], [-5.67, 1.89, 24.68], [-1.55, 0.03, 24.23], [-3.36, 1.89, 24.05], [-5.84, 0.03, 23.3], [-7.63, 1.85, 23.01], [-3.53, 0.03, 22.72], [-1.7, 1.88, 22.49], [-0.42, 0.03, 22.06], [-5.18, 1.9, 22.16], [-6.92, 0.02, 21.31], [-3.29, 1.9, 20.76], [-2.06, 0.03, 20.53], [-0.01, 1.94, 20.65], [-4.64, 0.03, 20.58], [-6.27, 1.82, 20.11]], "largest_force_eV_per_A": 0.042}, "run_times": ["structure search with the learned potential PET-MAD and D3 (108 atoms): 223 s on 16 vCPUs (AMD EPYC).", "r²SCAN+rVV10 relaxation of a slab in our DFT code, 5 runs (72 to 108 atoms): 79 to 223 s each on 16 vCPUs (Intel Xeon).", "r²SCAN+rVV10 single point of a slab in our DFT code, 5 runs (72 to 108 atoms): 110 to 671 s each on 16 vCPUs (Intel Xeon).", "r²SCAN+rVV10 relaxation of a slab in our DFT code, 2 runs (36 atoms): 232 to 641 s each on 16 vCPUs (Intel Xeon).", "r²SCAN+rVV10 single point of a slab in our DFT code, 2 runs (36 atoms): 182 to 251 s each on 16 vCPUs (Intel Xeon)."]}